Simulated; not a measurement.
{"formula": "EuVO2(SeO3)2", "space_group": "P-1", "property": "magnetic ground state among collinear orders", "method": {"name": "r²SCAN", "program": "dft", "known_error": "On compounds whose moments are Eu's in our tests, it told rightly whether a magnet has a net moment or is an antiferromagnet in 40 of 65, gave a net moment to 25 of the 51 antiferromagnets, and gave moments to all 6 that have no magnetic order. Its competing phases and elements may have used any of our builds. Put on one zero, their energies agreed within 0.13 meV per atom in nine of ten, but about one magnetic run in fifty ended in another state."}, "notes": ["The moments are spins alone, and a site's is that within a sphere whose radius is about 0.4 of its atom's shortest bond.", "A label such as Eu1 counts that element's sites, in the structure's order.", "r²SCAN puts Eu's filled 4f levels too high, which narrows the gap of a compound of divalent Eu or closes it, and its volume can be 5% too small. It also binds trivalent Eu too weakly, by about 0.6 eV for each Eu atom beyond its usual error, in our test against measurement.", "Beside the open 4f shell of trivalent Ce, Eu or Yb, the gap in r²SCAN usually opens at the 4f levels, and was 4 to 8 times too narrow in our tests on five oxides."], "caution": "Some of these results are doubtful; see the notes after them.", "values": {"magnetic_order": "ferromagnetic", "kind_of_order_is_decided_in_this_method": false, "net_moment_μB_per_formula_unit": 6.0, "magnetisation_T": 0.43, "site_moments_μB": {"Eu1": 5.98, "Eu2": 5.97, "O8": -0.04, "O12": -0.06, "O13": -0.05}, "list_of_orders_from_another_structure_or_filling": [{"order": "spins opposed in half of the Eu–Eu pairs at 4.08 Å, 1/3 at 4.14 Å, none at 4.64 Å and half at 10.62 Å", "energy_meV_per_magnetic_atom": -28}, {"order": "spins opposed in half of the Eu–Eu pairs at 4.08 Å, 2/3 at 4.14 Å, none at 4.64 Å and half at 10.62 Å", "energy_meV_per_magnetic_atom": -26}, {"order": "spins opposed in half of the Eu–Eu pairs at 4.08 Å, 1/3 at 4.14 Å, all at 4.64 Å and half at 10.62 Å", "energy_meV_per_magnetic_atom": -26}, {"order": "spins opposed in half of the Eu–Eu pairs at 4.08 Å, 2/3 at 4.14 Å, all at 4.64 Å and half at 10.62 Å", "energy_meV_per_magnetic_atom": -25}, {"order": "parallel spins", "energy_meV_per_magnetic_atom": 0}]}, "structure": {"cell": {"a": 6.766, "b": 7.085, "c": 13.534, "alpha": 89.16, "beta": 89.13, "gamma": 89.83}, "sites": [["Eu", "2i", 0.0765, 0.2493, 0.4315], ["Eu", "2i", 0.3765, 0.7536, 0.3631], ["V", "2i", 0.3665, 0.4658, 0.8844], ["V", "2i", 0.3892, 0.9827, 0.8833], ["Se", "2i", 0.0282, 0.2432, 0.1494], ["Se", "2i", 0.1057, 0.2419, 0.6607], ["Se", "2i", 0.2093, 0.7473, 0.0915], ["Se", "2i", 0.4518, 0.7449, 0.638], ["O", "2i", 0.0247, 0.5798, 0.396], ["O", "2i", 0.0251, 0.7545, 0.7302], ["O", "2i", 0.0339, 0.9224, 0.4008], ["O", "2i", 0.1021, 0.564, 0.8944], ["O", "2i", 0.1069, 0.9466, 0.8913], ["O", "2i", 0.2086, 0.7552, 0.2143], ["O", "2i", 0.2918, 0.746, 0.5419], ["O", "2i", 0.3011, 0.2405, 0.5804], ["O", "2i", 0.3038, 0.2507, 0.9259], ["O", "2i", 0.3613, 0.9384, 0.0594], ["O", "2i", 0.3631, 0.5554, 0.068], ["O", "2i", 0.3821, 0.0811, 0.3941], ["O", "2i", 0.3823, 0.4288, 0.3936], ["O", "2i", 0.406, 0.4316, 0.7672], ["O", "2i", 0.4254, 0.0516, 0.7694], ["O", "2i", 0.4338, 0.7499, 0.8818]], "relaxed_in": "r²SCAN", "starting_structure": "a measured one from the Crystallography Open Database"}, "ground_state": {"method": "r²SCAN", "program": "dft", "energy_above_hull_meV_per_atom": 0}, "notes_on_the_results": {"notes": ["By their coarse meshes of k-points, the list's energies can be several meV off.", "The crystal's relaxation began in space group P2_1/m with 48 atoms in the primitive cell, and didn't keep that symmetry.", "Its Eu has a moment of about 6 μB, which marks it as trivalent, or nearly so. The real trivalent ion has no moment in its ground state, since its orbital moment, which is left out here, cancels its spin. r²SCAN also puts its one empty majority-spin 4f level at or just above the Fermi level, which closes any real gap or makes it far too narrow.", "The magnetic order is undecided, since an order that lay near or below parallel spins in rougher runs has no final run on this structure. The values are for the lowest that has one. The pairs that O bridges at over 140° are Eu–O–Eu at 4.66 Å (147°).", "This is the lowest state found from 22 collinear starts. The list's distances and energies, per Eu, are from rougher runs with fewer k-points, on the structure to which parallel spins first relaxed. With the two compared states relaxed and with the full k-points, the best other state lies 1.7 meV per Eu higher. The list leaves out further states, from −0.1 up.", "Parallel spins gain 118 meV per Eu by a distortion that changes the crystal's symmetry, to which an opposed order led. Much of that gain may come from another filling of the f orbitals, and not from the atoms' moves.", "Another order, which lay 26 meV per Eu below parallel spins in the rougher runs, has no final run on this state's structure. So their lead may be smaller.", "The list is from before parallel spins gained 118 meV per Eu, so its differences hold much of that gain, and aren't couplings of the spins."]}}